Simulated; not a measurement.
{"material": "amorphous B₀.₉Si₀.₁O₁.₅₅ on 4H-SiC", "family": "amorphous insulators on GaN and silicon carbide", "design": {"channel": "4H-SiC", "host": "B", "guest": "Si", "share": 0.1, "nitrogen": 0}, "what": "one periodic stack of amorphous B₀.₉Si₀.₁O₁.₅₅ and 4H-SiC(0001), with two interfaces", "formula": "B42C120H24O85Si125", "method": "Quenched from the melt with the learned potential PET-MAD, and partly relaxed in r²SCAN with the channel's inner planes held. The barriers use this stack's line-up, HSE06 edges for the channel, and dielectric-dependent PBE0 edges for the vibrating glass. The channel is two mirrored halves, whose backs are capped with hydrogen and face each other across a gap.", "check_against_measurements": {"summary": "Barriers for holes were compared with 18 photoemission values from three groups, mostly of simple oxides on GaN. A change of insulator within one group's values was 0.63 eV off, against 1.03 eV for predicting no change, but among the metal oxides alone it was hardly better than predicting no change. Barriers for electrons failed the same check (1.6 eV off, no better than no change), and oxynitrides, the interface's own dipole and the other properties are unchecked.", "properties": {"barrier for holes": {"bar": "missed, with an error in a change of 0.63 eV, where 0.5 was allowed and predicting no change gives 1.03", "least_change_taken_as_resolved": "0.65 eV"}}, "failed": {"barrier for electrons": "an error in a change of 1.63 eV, against a bar of 0.50 and 1.60 for predicting no change"}}, "known_limit": "Against 12 measured cases on GaN and SiC, ten of this method's conduction edges were within about 0.8 eV, as often high as low. MgO's was about 3 eV too low, and that of an oxide of Al and Ti 1.5 eV too high. So a change in the barrier for electrons between insulators was no better than predicting none.", "caveats": ["By our own rule, a cell is partly crystallised if its cations' strongest Bragg peak is over half a perfect crystal's. Glassy ones have 0.15 to 0.4 of it, and some lie between.", "The hybrid's gaps of these glasses can miss those of real films by about 2 eV either way. Silica's is 9.9 eV against a measured 8.9 (Afanas'ev and Stesmans, 2000), and MgO's barriers on GaN are 2.3 eV for holes and 0.1 for electrons, against a measured 1.2 and 2.8 (Supardan and colleagues, 2019)."], "quench_ps": 13.8, "partly_crystallised": false, "strongest_bragg_peak_of_the_cations": 0.278, "barriers_ev": {"electrons": 4.102, "holes": 3.412}, "r2scan_gap_at_one_k_point_ev": 1.882, "largest_force_left_ev_angstrom": 0.068, "structure_from_learned_potential": {"lattice_angstrom": [[9.228, 5.328, 0.0], [-9.228, 5.328, 0.0], [0.0, 0.0, 47.499]], "sites_fractional": [["Si", 0.9983, 0.4961, 0.5764], ["Si", 0.1688, 0.835, 0.5753], ["Si", 0.9993, 0.9984, 0.5766], ["Si", 0.1688, 0.3315, 0.5759], ["Si", 0.3273, 0.6659, 0.578], ["Si", 0.3283, 0.17, 0.5769], ["Si", 0.501, 0.503, 0.5758], ["Si", 0.657, 0.8234, 0.5786], ["Si", 0.5023, 0.0085, 0.5777], ["Si", 0.6618, 0.3304, 0.576], ["Si", 0.8345, 0.6722, 0.5772], ["Si", 0.8361, 0.1734, 0.5773], ["C", 0.1631, 0.6645, 0.5636], ["C", 0.3348, 0.0051, 0.564], ["C", 0.1627, 0.1641, 0.5625], ["C", 0.3331, 0.5024, 0.5638], ["C", 0.4962, 0.835, 0.5657], ["C", 0.4971, 0.3341, 0.5636], ["C", 0.6676, 0.6677, 0.5629], ["C", 0.8279, 0.9978, 0.5664], ["C", 0.6688, 0.1684, 0.5629], ["C", 0.8311, 0.5008, 0.5651], ["C", 0.0007, 0.8338, 0.563], ["C", 0.0027, 0.3333, 0.563], ["Si", 0.1661, 0.6658, 0.5238], ["Si", 0.3339, 0.0014, 0.524], ["Si", 0.1658, 0.1658, 0.5234], ["Si", 0.3332, 0.5007, 0.524], ["Si", 0.4994, 0.8337, 0.5248], ["Si", 0.4993, 0.3333, 0.5238], ["Si", 0.6671, 0.6671, 0.5237], ["Si", 0.8317, 0.9994, 0.5249], ["Si", 0.6671, 0.1666, 0.5237], ["Si", 0.8328, 0.5004, 0.5243], ["Si", 0.0, 0.8334, 0.5236], ["Si", 0.0005, 0.3332, 0.5236], ["C", 0.1667, 0.5, 0.5108], ["C", 0.3333, 0.8333, 0.5108], ["C", 0.1667, 1.0, 0.5108], ["C", 0.3333, 0.3333, 0.5108], ["C", 0.5, 0.6667, 0.5108], ["C", 0.5, 0.1667, 0.5108], ["C", 0.6667, 0.5, 0.5108], ["C", 0.8333, 0.8333, 0.5108], ["C", 0.6667, 1.0, 0.5108], ["C", 0.8333, 0.3333, 0.5108], ["C", 0.0, 0.6667, 0.5108], ["C", 0.0, 0.1667, 0.5108], ["Si", 0.1667, 0.5, 0.4709], ["Si", 0.3333, 0.8333, 0.4709], ["Si", 0.1667, 1.0, 0.4709], ["Si", 0.3333, 0.3333, 0.4709], ["Si", 0.5, 0.6667, 0.4709], ["Si", 0.5, 0.1667, 0.4709], ["Si", 0.6667, 0.5, 0.4709], ["Si", 0.8333, 0.8333, 0.4709], ["Si", 0.6667, 1.0, 0.4709], ["Si", 0.8333, 0.3333, 0.4709], ["Si", 0.0, 0.6667, 0.4709], ["Si", 0.0, 0.1667, 0.4709], ["C", 0.1667, 0.6667, 0.4576], ["C", 0.3333, 0.0, 0.4576], ["C", 0.1667, 0.1667, 0.4576], ["C", 0.3333, 0.5, 0.4576], ["C", 0.5, 0.8333, 0.4576], ["C", 0.5, 0.3333, 0.4576], ["C", 0.6667, 0.6667, 0.4576], ["C", 0.8333, 0.0, 0.4576], ["C", 0.6667, 0.1667, 0.4576], ["C", 0.8333, 0.5, 0.4576], ["C", 0.0, 0.8333, 0.4576], ["C", 0.0, 0.3333, 0.4576], ["Si", 0.1667, 0.6667, 0.4179], ["Si", 0.3333, 0.0, 0.4179], ["Si", 0.1667, 0.1667, 0.4179], ["Si", 0.3333, 0.5, 0.4179], ["Si", 0.5, 0.8333, 0.4179], ["Si", 0.5, 0.3333, 0.4179], ["Si", 0.6667, 0.6667, 0.4179], ["Si", 0.8333, 0.0, 0.4179], ["Si", 0.6667, 0.1667, 0.4179], ["Si", 0.8333, 0.5, 0.4179], ["Si", 0.0, 0.8333, 0.4179], ["Si", 0.0, 0.3333, 0.4179], ["C", 1.0, 0.5, 0.4048], ["C", 0.1667, 0.8333, 0.4048], ["C", 0.0, 0.0, 0.4048], ["C", 0.1667, 0.3333, 0.4048], ["C", 0.3333, 0.6667, 0.4048], ["C", 0.3333, 0.1667, 0.4048], ["C", 0.5, 0.5, 0.4048], ["C", 0.6667, 0.8333, 0.4048], ["C", 0.5, 1.0, 0.4048], ["C", 0.6667, 0.3333, 0.4048], ["C", 0.8333, 0.6667, 0.4048], ["C", 0.8333, 0.1667, 0.4048], ["Si", 1.0, 0.5, 0.3649], ["Si", 0.1667, 0.8333, 0.3649], ["Si", 0.0, 0.0, 0.3649], ["Si", 0.1667, 0.3333, 0.3649], ["Si", 0.3333, 0.6667, 0.3649], ["Si", 0.3333, 0.1667, 0.3649], ["Si", 0.5, 0.5, 0.3649], ["Si", 0.6667, 0.8333, 0.3649], ["Si", 0.5, 1.0, 0.3649], ["Si", 0.6667, 0.3333, 0.3649], ["Si", 0.8333, 0.6667, 0.3649], ["Si", 0.8333, 0.1667, 0.3649], ["C", 0.1667, 0.6667, 0.3516], ["C", 0.3333, 0.0, 0.3516], ["C", 0.1667, 0.1667, 0.3516], ["C", 0.3333, 0.5, 0.3516], ["C", 0.5, 0.8333, 0.3516], ["C", 0.5, 0.3333, 0.3516], ["C", 0.6667, 0.6667, 0.3516], ["C", 0.8333, 0.0, 0.3516], ["C", 0.6667, 0.1667, 0.3516], ["C", 0.8333, 0.5, 0.3516], ["C", 0.0, 0.8333, 0.3516], ["C", 0.0, 0.3333, 0.3516], ["H", 0.1667, 0.6667, 0.3291], ["H", 0.3333, 0.0, 0.3291], ["H", 0.1667, 0.1667, 0.3291], ["H", 0.3333, 0.5, 0.3291], ["H", 0.5, 0.8333, 0.3291], ["H", 0.5, 0.3333, 0.3291], ["H", 0.6667, 0.6667, 0.3291], ["H", 0.8333, 0.0, 0.3291], ["H", 0.6667, 0.1667, 0.3291], ["H", 0.8333, 0.5, 0.3291], ["H", 0.0, 0.8333, 0.3291], ["H", 0.0, 0.3333, 0.3291], ["Si", 0.0014, 0.4976, 0.9985], ["Si", 0.1701, 0.8364, 0.9998], ["Si", 0.0036, 0.011, 0.9991], ["Si", 0.1651, 0.3283, 0.0011], ["Si", 0.3349, 0.6652, 0.9997], ["Si", 0.3322, 0.1666, 0.002], ["Si", 0.4991, 0.4949, 0.0003], ["Si", 0.6676, 0.8399, 0.9983], ["Si", 0.4931, 0.9979, 0.9994], ["Si", 0.6583, 0.3344, 0.9997], ["Si", 0.8332, 0.6682, 0.0064], ["Si", 0.8325, 0.1736, 0.9982], ["C", 0.1656, 0.6661, 0.0121], ["C", 0.3315, 0.9992, 0.0146], ["C", 0.1662, 0.1658, 0.0153], ["C", 0.3336, 0.4984, 0.0129], ["C", 0.5005, 0.8344, 0.0128], ["C", 0.4984, 0.3335, 0.0153], ["C", 0.6657, 0.6693, 0.0121], ["C", 0.8333, 0.005, 0.0117], ["C", 0.6632, 0.1679, 0.0116], ["C", 0.8334, 0.4999, 0.0122], ["C", 0.0002, 0.8373, 0.0115], ["C", 0.9995, 0.3341, 0.0134], ["Si", 0.1668, 0.6663, 0.0525], ["Si", 0.3335, 0.9997, 0.0535], ["Si", 0.1664, 0.1666, 0.0538], ["Si", 0.3332, 0.4993, 0.0528], ["Si", 0.5003, 0.8339, 0.0526], ["Si", 0.4993, 0.3329, 0.0538], ["Si", 0.6659, 0.6674, 0.0533], ["Si", 0.8333, 0.0019, 0.0522], ["Si", 0.6656, 0.1665, 0.0523], ["Si", 0.8334, 0.4992, 0.0533], ["Si", 0.0009, 0.8351, 0.0532], ["Si", 0.9999, 0.3333, 0.0529], ["C", 0.1667, 0.5, 0.0661], ["C", 0.3333, 0.8333, 0.0661], ["C", 0.1667, 1.0, 0.0661], ["C", 0.3333, 0.3333, 0.0661], ["C", 0.5, 0.6667, 0.0661], ["C", 0.5, 0.1667, 0.0661], ["C", 0.6667, 0.5, 0.0661], ["C", 0.8333, 0.8333, 0.0661], ["C", 0.6667, 1.0, 0.0661], ["C", 0.8333, 0.3333, 0.0661], ["C", 0.0, 0.6667, 0.0661], ["C", 0.0, 0.1667, 0.0661], ["Si", 0.1667, 0.5, 0.106], ["Si", 0.3333, 0.8333, 0.106], ["Si", 0.1667, 1.0, 0.106], ["Si", 0.3333, 0.3333, 0.106], ["Si", 0.5, 0.6667, 0.106], ["Si", 0.5, 0.1667, 0.106], ["Si", 0.6667, 0.5, 0.106], ["Si", 0.8333, 0.8333, 0.106], ["Si", 0.6667, 1.0, 0.106], ["Si", 0.8333, 0.3333, 0.106], ["Si", 0.0, 0.6667, 0.106], ["Si", 0.0, 0.1667, 0.106], ["C", 0.1667, 0.6667, 0.1193], ["C", 0.3333, 0.0, 0.1193], ["C", 0.1667, 0.1667, 0.1193], ["C", 0.3333, 0.5, 0.1193], ["C", 0.5, 0.8333, 0.1193], ["C", 0.5, 0.3333, 0.1193], ["C", 0.6667, 0.6667, 0.1193], ["C", 0.8333, 0.0, 0.1193], ["C", 0.6667, 0.1667, 0.1193], ["C", 0.8333, 0.5, 0.1193], ["C", 0.0, 0.8333, 0.1193], ["C", 0.0, 0.3333, 0.1193], ["Si", 0.1667, 0.6667, 0.159], ["Si", 0.3333, 0.0, 0.159], ["Si", 0.1667, 0.1667, 0.159], ["Si", 0.3333, 0.5, 0.159], ["Si", 0.5, 0.8333, 0.159], ["Si", 0.5, 0.3333, 0.159], ["Si", 0.6667, 0.6667, 0.159], ["Si", 0.8333, 0.0, 0.159], ["Si", 0.6667, 0.1667, 0.159], ["Si", 0.8333, 0.5, 0.159], ["Si", 0.0, 0.8333, 0.159], ["Si", 0.0, 0.3333, 0.159], ["C", 1.0, 0.5, 0.1722], ["C", 0.1667, 0.8333, 0.1722], ["C", 0.0, 0.0, 0.1722], ["C", 0.1667, 0.3333, 0.1722], ["C", 0.3333, 0.6667, 0.1722], ["C", 0.3333, 0.1667, 0.1722], ["C", 0.5, 0.5, 0.1722], ["C", 0.6667, 0.8333, 0.1722], ["C", 0.5, 1.0, 0.1722], ["C", 0.6667, 0.3333, 0.1722], ["C", 0.8333, 0.6667, 0.1722], ["C", 0.8333, 0.1667, 0.1722], ["Si", 1.0, 0.5, 0.212], ["Si", 0.1667, 0.8333, 0.212], ["Si", 0.0, 0.0, 0.212], ["Si", 0.1667, 0.3333, 0.212], ["Si", 0.3333, 0.6667, 0.212], ["Si", 0.3333, 0.1667, 0.212], ["Si", 0.5, 0.5, 0.212], ["Si", 0.6667, 0.8333, 0.212], ["Si", 0.5, 1.0, 0.212], ["Si", 0.6667, 0.3333, 0.212], ["Si", 0.8333, 0.6667, 0.212], ["Si", 0.8333, 0.1667, 0.212], ["C", 0.1667, 0.6667, 0.2253], ["C", 0.3333, 0.0, 0.2253], ["C", 0.1667, 0.1667, 0.2253], ["C", 0.3333, 0.5, 0.2253], ["C", 0.5, 0.8333, 0.2253], ["C", 0.5, 0.3333, 0.2253], ["C", 0.6667, 0.6667, 0.2253], ["C", 0.8333, 0.0, 0.2253], ["C", 0.6667, 0.1667, 0.2253], ["C", 0.8333, 0.5, 0.2253], ["C", 0.0, 0.8333, 0.2253], ["C", 0.0, 0.3333, 0.2253], ["H", 0.1667, 0.6667, 0.2478], ["H", 0.3333, 0.0, 0.2478], ["H", 0.1667, 0.1667, 0.2478], ["H", 0.3333, 0.5, 0.2478], ["H", 0.5, 0.8333, 0.2478], ["H", 0.5, 0.3333, 0.2478], ["H", 0.6667, 0.6667, 0.2478], ["H", 0.8333, 0.0, 0.2478], ["H", 0.6667, 0.1667, 0.2478], ["H", 0.8333, 0.5, 0.2478], ["H", 0.0, 0.8333, 0.2478], ["H", 0.0, 0.3333, 0.2478], ["O", 0.9529, 0.0525, 0.7339], ["O", 0.6462, 0.9013, 0.6732], ["B", 0.6192, 0.7259, 0.7247], ["O", 0.5797, 0.13, 0.7896], ["B", 0.5731, 0.9895, 0.8929], ["B", 0.8512, 0.4272, 0.8952], ["Si", 0.6374, 0.8199, 0.9306], ["O", 0.8336, 0.1972, 0.964], ["O", 0.803, 0.7067, 0.7854], ["O", 0.8692, 0.3551, 0.6519], ["B", 0.278, 0.5168, 0.6833], ["B", 0.2594, 0.6434, 0.639], ["O", 0.6133, 0.1909, 0.6531], ["B", 0.1283, 0.1748, 0.9531], ["B", 0.8332, 0.5023, 0.6987], ["O", 0.1781, 0.7818, 0.88], ["B", 0.9928, 0.0963, 0.7067], ["Si", 0.7811, 0.7264, 0.8874], ["O", 0.8883, 0.4598, 0.7204], ["B", 0.5402, 0.3804, 0.953], ["O", 0.1701, 0.3581, 0.7442], ["B", 0.6953, 0.6281, 0.7665], ["B", 0.5411, 0.6029, 0.6813], ["O", 0.3011, 0.9711, 0.721], ["B", 0.5114, 0.367, 0.7586], ["B", 0.6982, 0.7976, 0.8336], ["O", 0.5025, 0.2712, 0.8138], ["O", 0.3332, 0.0559, 0.9255], ["O", 0.5143, 0.4829, 0.9665], ["B", 0.8545, 0.8513, 0.7917], ["B", 0.2103, 0.1696, 0.6766], ["O", 0.203, 0.1846, 0.9298], ["O", 0.3248, 0.5299, 0.8426], ["O", 0.1725, 0.4898, 0.7025], ["O", 0.5752, 0.6269, 0.6538], ["O", 0.1805, 0.8498, 0.9658], ["O", 0.5535, 0.7244, 0.8265], ["B", 0.4374, 0.9905, 0.7208], ["B", 0.3536, 0.6186, 0.9394], ["O", 0.0117, 0.3106, 0.9203], ["O", 0.9901, 0.4724, 0.6108], ["O", 0.2704, 0.0843, 0.6804], ["B", 0.0334, 0.057, 0.7569], ["O", 0.8485, 0.2093, 0.6116], ["B", 0.734, 0.3132, 0.663], ["O", 0.2702, 0.5467, 0.6556], ["O", 0.6218, 0.9465, 0.9157], ["O", 0.3959, 0.3877, 0.755], ["O", 0.0503, 0.8237, 0.6484], ["O", 0.8423, 0.7003, 0.6116], ["O", 0.67, 0.1215, 0.883], ["O", 0.6763, 0.849, 0.9643], ["O", 0.6461, 0.4834, 0.7639], ["O", 0.6287, 0.7781, 0.6125], ["O", 0.5133, 0.3522, 0.8607], ["B", 0.1465, 0.7939, 0.6359], ["B", 0.3063, 0.4738, 0.8692], ["B", 0.0082, 0.5653, 0.7342], ["O", 0.6721, 0.5517, 0.8893], ["Si", 0.9304, 0.8456, 0.6319], ["O", 0.3149, 0.1879, 0.6112], ["B", 0.5766, 0.1967, 0.8139], ["O", 0.8892, 0.6469, 0.6932], ["B", 0.2502, 0.2975, 0.7522], ["O", 0.0266, 0.0416, 0.9653], ["O", 0.1557, 0.3014, 0.9675], ["O", 0.3041, 0.8061, 0.9228], ["O", 0.4853, 0.9556, 0.697], ["O", 0.6447, 0.7032, 0.7514], ["O", 0.5702, 0.821, 0.7207], ["B", 0.79, 0.9435, 0.6717], ["O", 0.4663, 0.9817, 0.9655], ["O", 0.5209, 0.035, 0.7443], ["B", 0.4587, 0.5809, 0.8303], ["O", 0.5087, 0.5167, 0.6101], ["O", 0.2262, 0.2467, 0.6529], ["O", 0.4949, 0.2341, 0.7543], ["O", 0.0025, 0.9868, 0.6109], ["O", 0.5156, 0.0426, 0.6119], ["B", 0.9976, 0.749, 0.7099], ["O", 0.6451, 0.1839, 0.8367], ["B", 0.1439, 0.4107, 0.9095], ["O", 0.9469, 0.7614, 0.8845], ["B", 0.6945, 0.2238, 0.8633], ["O", 0.3369, 0.1704, 0.9688], ["O", 0.0991, 0.5288, 0.7469], ["O", 0.4369, 0.9104, 0.881], ["B", 0.2422, 0.2487, 0.6246], ["O", 0.9883, 0.4771, 0.9644], ["O", 0.7222, 0.3962, 0.6832], ["B", 0.5029, 0.3675, 0.8325], ["O", 0.764, 0.8021, 0.9157], ["O", 0.3146, 0.6618, 0.6121], ["O", 0.4268, 0.4921, 0.8835], ["O", 0.1342, 0.1819, 0.6989], ["O", 0.1788, 0.1547, 0.7599], ["O", 0.2013, 0.7218, 0.6501], ["B", 0.5716, 0.8959, 0.6971], ["O", 0.4029, 0.5222, 0.6921], ["B", 0.3054, 0.8319, 0.894], ["B", 0.2151, 0.9821, 0.7016], ["Si", 0.3232, 0.9296, 0.9449], ["O", 0.6419, 0.3517, 0.966], ["O", 0.0667, 0.8922, 0.7028], ["O", 0.0414, 0.7066, 0.7334], ["Si", 0.9104, 0.3369, 0.9423], ["O", 0.8051, 0.3598, 0.9209], ["O", 0.9771, 0.5597, 0.8946], ["O", 0.802, 0.8856, 0.8148], ["O", 0.8377, 0.8746, 0.6544], ["B", 0.1534, 0.4596, 0.731], ["O", 0.3418, 0.6623, 0.9662], ["O", 0.1854, 0.8377, 0.6089], ["O", 0.18, 0.3164, 0.61], ["O", 0.4692, 0.3148, 0.9294], ["O", 0.7874, 0.3662, 0.8701], ["O", 0.6461, 0.6632, 0.7018], ["B", 0.5312, 0.1357, 0.7633], ["O", 0.4998, 0.4845, 0.8213], ["O", 0.1737, 0.4071, 0.8816], ["O", 0.9675, 0.9585, 0.7777], ["O", 0.2326, 0.5181, 0.9269], ["O", 0.6457, 0.3059, 0.6101], ["O", 0.8841, 0.0585, 0.6876], ["B", 0.5886, 0.1757, 0.6251], ["B", 0.0331, 0.7, 0.8864], ["B", 0.9028, 0.3432, 0.6248], ["O", 0.7377, 0.7897, 0.8606], ["B", 0.5353, 0.4631, 0.879], ["O", 0.4853, 0.6723, 0.9273], ["B", 0.3348, 0.1821, 0.936], ["B", 0.57, 0.6425, 0.6257]]}, "structure_after_r2scan": {"lattice_angstrom": [[9.228, 5.328, 0.0], [-9.228, 5.328, 0.0], [0.0, 0.0, 47.499]], "sites_fractional": [["Si", 0.9985, 0.4947, 0.5765], ["Si", 0.1687, 0.8328, 0.5756], ["Si", 0.0003, 0.9968, 0.5766], ["Si", 0.1694, 0.3297, 0.5764], ["Si", 0.3286, 0.6657, 0.5773], ["Si", 0.3288, 0.1679, 0.5767], ["Si", 0.5012, 0.5017, 0.5759], ["Si", 0.6583, 0.8227, 0.5786], ["Si", 0.5024, 0.0063, 0.5775], ["Si", 0.6618, 0.3287, 0.5764], ["Si", 0.835, 0.6715, 0.5772], ["Si", 0.8363, 0.1715, 0.5771], ["C", 0.1631, 0.6632, 0.5634], ["C", 0.3344, 0.0028, 0.5641], ["C", 0.1631, 0.1629, 0.5626], ["C", 0.3332, 0.5008, 0.5639], ["C", 0.4977, 0.8343, 0.5654], ["C", 0.4977, 0.3328, 0.5637], ["C", 0.6678, 0.6663, 0.5628], ["C", 0.8291, 0.9968, 0.5665], ["C", 0.669, 0.1671, 0.5629], ["C", 0.8312, 0.4996, 0.5653], ["C", 0.0015, 0.8326, 0.5629], ["C", 0.0035, 0.3322, 0.5631], ["Si", 0.1657, 0.6654, 0.5239], ["Si", 0.3337, 0.001, 0.5241], ["Si", 0.1658, 0.1656, 0.5236], ["Si", 0.333, 0.5002, 0.5241], ["Si", 0.4998, 0.8338, 0.5247], ["Si", 0.4994, 0.3331, 0.524], ["Si", 0.6671, 0.6668, 0.5238], ["Si", 0.8319, 0.9991, 0.5249], ["Si", 0.6671, 0.1665, 0.5238], ["Si", 0.8327, 0.5002, 0.5245], ["Si", 0.0002, 0.8331, 0.5237], ["Si", 0.0009, 0.333, 0.5238], ["C", 0.1667, 0.5, 0.5108], ["C", 0.3333, 0.8333, 0.5108], ["C", 0.1667, 1.0, 0.5108], ["C", 0.3333, 0.3333, 0.5108], ["C", 0.5, 0.6667, 0.5108], ["C", 0.5, 0.1667, 0.5108], ["C", 0.6667, 0.5, 0.5108], ["C", 0.8333, 0.8333, 0.5108], ["C", 0.6667, 1.0, 0.5108], ["C", 0.8333, 0.3333, 0.5108], ["C", 0.0, 0.6667, 0.5108], ["C", 0.0, 0.1667, 0.5108], ["Si", 0.1667, 0.5, 0.4709], ["Si", 0.3333, 0.8333, 0.4709], ["Si", 0.1667, 1.0, 0.4709], ["Si", 0.3333, 0.3333, 0.4709], ["Si", 0.5, 0.6667, 0.4709], ["Si", 0.5, 0.1667, 0.4709], ["Si", 0.6667, 0.5, 0.4709], ["Si", 0.8333, 0.8333, 0.4709], ["Si", 0.6667, 1.0, 0.4709], ["Si", 0.8333, 0.3333, 0.4709], ["Si", 0.0, 0.6667, 0.4709], ["Si", 0.0, 0.1667, 0.4709], ["C", 0.1667, 0.6667, 0.4576], ["C", 0.3333, 0.0, 0.4576], ["C", 0.1667, 0.1667, 0.4576], ["C", 0.3333, 0.5, 0.4576], ["C", 0.5, 0.8333, 0.4576], ["C", 0.5, 0.3333, 0.4576], ["C", 0.6667, 0.6667, 0.4576], ["C", 0.8333, 0.0, 0.4576], ["C", 0.6667, 0.1667, 0.4576], ["C", 0.8333, 0.5, 0.4576], ["C", 0.0, 0.8333, 0.4576], ["C", 0.0, 0.3333, 0.4576], ["Si", 0.1667, 0.6667, 0.4179], ["Si", 0.3333, 0.0, 0.4179], ["Si", 0.1667, 0.1667, 0.4179], ["Si", 0.3333, 0.5, 0.4179], ["Si", 0.5, 0.8333, 0.4179], ["Si", 0.5, 0.3333, 0.4179], ["Si", 0.6667, 0.6667, 0.4179], ["Si", 0.8333, 0.0, 0.4179], ["Si", 0.6667, 0.1667, 0.4179], ["Si", 0.8333, 0.5, 0.4179], ["Si", 0.0, 0.8333, 0.4179], ["Si", 0.0, 0.3333, 0.4179], ["C", 1.0, 0.5, 0.4048], ["C", 0.1667, 0.8333, 0.4048], ["C", 0.0, 0.0, 0.4048], ["C", 0.1667, 0.3333, 0.4048], ["C", 0.3333, 0.6667, 0.4048], ["C", 0.3333, 0.1667, 0.4048], ["C", 0.5, 0.5, 0.4048], ["C", 0.6667, 0.8333, 0.4048], ["C", 0.5, 1.0, 0.4048], ["C", 0.6667, 0.3333, 0.4048], ["C", 0.8333, 0.6667, 0.4048], ["C", 0.8333, 0.1667, 0.4048], ["Si", 1.0, 0.5, 0.3649], ["Si", 0.1667, 0.8333, 0.3649], ["Si", 0.0, 0.0, 0.3649], ["Si", 0.1667, 0.3333, 0.3649], ["Si", 0.3333, 0.6667, 0.3649], ["Si", 0.3333, 0.1667, 0.3649], ["Si", 0.5, 0.5, 0.3649], ["Si", 0.6667, 0.8333, 0.3649], ["Si", 0.5, 1.0, 0.3649], ["Si", 0.6667, 0.3333, 0.3649], ["Si", 0.8333, 0.6667, 0.3649], ["Si", 0.8333, 0.1667, 0.3649], ["C", 0.1667, 0.6667, 0.3516], ["C", 0.3333, 0.0, 0.3516], ["C", 0.1667, 0.1667, 0.3516], ["C", 0.3333, 0.5, 0.3516], ["C", 0.5, 0.8333, 0.3516], ["C", 0.5, 0.3333, 0.3516], ["C", 0.6667, 0.6667, 0.3516], ["C", 0.8333, 0.0, 0.3516], ["C", 0.6667, 0.1667, 0.3516], ["C", 0.8333, 0.5, 0.3516], ["C", 0.0, 0.8333, 0.3516], ["C", 0.0, 0.3333, 0.3516], ["H", 0.1667, 0.6667, 0.3291], ["H", 0.3333, 0.0, 0.3291], ["H", 0.1667, 0.1667, 0.3291], ["H", 0.3333, 0.5, 0.3291], ["H", 0.5, 0.8333, 0.3291], ["H", 0.5, 0.3333, 0.3291], ["H", 0.6667, 0.6667, 0.3291], ["H", 0.8333, 0.0, 0.3291], ["H", 0.6667, 0.1667, 0.3291], ["H", 0.8333, 0.5, 0.3291], ["H", 0.0, 0.8333, 0.3291], ["H", 0.0, 0.3333, 0.3291], ["Si", 0.0028, 0.4967, 0.9986], ["Si", 0.1715, 0.8354, 0.9996], ["Si", 0.0045, 0.0099, 0.999], ["Si", 0.1659, 0.328, 0.0011], ["Si", 0.3363, 0.6648, 0.9995], ["Si", 0.3334, 0.1658, 0.002], ["Si", 0.5002, 0.4941, 0.0002], ["Si", 0.6684, 0.8376, 0.9984], ["Si", 0.4948, 0.9977, 0.9994], ["Si", 0.6603, 0.3341, 0.9998], ["Si", 0.8339, 0.6672, 0.0062], ["Si", 0.8336, 0.1725, 0.9981], ["C", 0.1672, 0.6655, 0.012], ["C", 0.3326, 0.9987, 0.0145], ["C", 0.1675, 0.1654, 0.0152], ["C", 0.3345, 0.498, 0.0127], ["C", 0.5016, 0.8337, 0.0127], ["C", 0.4994, 0.3326, 0.0152], ["C", 0.6664, 0.6681, 0.0124], ["C", 0.834, 0.0038, 0.0116], ["C", 0.6646, 0.1673, 0.0116], ["C", 0.835, 0.4996, 0.0123], ["C", 0.0015, 0.8366, 0.0113], ["C", 0.0004, 0.3331, 0.0134], ["Si", 0.1671, 0.6661, 0.0523], ["Si", 0.3336, 0.9995, 0.0533], ["Si", 0.1665, 0.1665, 0.0536], ["Si", 0.3333, 0.499, 0.0527], ["Si", 0.5005, 0.8339, 0.0525], ["Si", 0.4992, 0.3326, 0.0537], ["Si", 0.6659, 0.6669, 0.0533], ["Si", 0.8335, 0.0017, 0.0521], ["Si", 0.6656, 0.1663, 0.0522], ["Si", 0.8336, 0.4993, 0.0532], ["Si", 0.0009, 0.8348, 0.0531], ["Si", 0.0001, 0.3331, 0.0528], ["C", 0.1667, 0.5, 0.0661], ["C", 0.3333, 0.8333, 0.0661], ["C", 0.1667, 1.0, 0.0661], ["C", 0.3333, 0.3333, 0.0661], ["C", 0.5, 0.6667, 0.0661], ["C", 0.5, 0.1667, 0.0661], ["C", 0.6667, 0.5, 0.0661], ["C", 0.8333, 0.8333, 0.0661], ["C", 0.6667, 1.0, 0.0661], ["C", 0.8333, 0.3333, 0.0661], ["C", 0.0, 0.6667, 0.0661], ["C", 0.0, 0.1667, 0.0661], ["Si", 0.1667, 0.5, 0.106], ["Si", 0.3333, 0.8333, 0.106], ["Si", 0.1667, 1.0, 0.106], ["Si", 0.3333, 0.3333, 0.106], ["Si", 0.5, 0.6667, 0.106], ["Si", 0.5, 0.1667, 0.106], ["Si", 0.6667, 0.5, 0.106], ["Si", 0.8333, 0.8333, 0.106], ["Si", 0.6667, 1.0, 0.106], ["Si", 0.8333, 0.3333, 0.106], ["Si", 0.0, 0.6667, 0.106], ["Si", 0.0, 0.1667, 0.106], ["C", 0.1667, 0.6667, 0.1193], ["C", 0.3333, 0.0, 0.1193], ["C", 0.1667, 0.1667, 0.1193], ["C", 0.3333, 0.5, 0.1193], ["C", 0.5, 0.8333, 0.1193], ["C", 0.5, 0.3333, 0.1193], ["C", 0.6667, 0.6667, 0.1193], ["C", 0.8333, 0.0, 0.1193], ["C", 0.6667, 0.1667, 0.1193], ["C", 0.8333, 0.5, 0.1193], ["C", 0.0, 0.8333, 0.1193], ["C", 0.0, 0.3333, 0.1193], ["Si", 0.1667, 0.6667, 0.159], ["Si", 0.3333, 0.0, 0.159], ["Si", 0.1667, 0.1667, 0.159], ["Si", 0.3333, 0.5, 0.159], ["Si", 0.5, 0.8333, 0.159], ["Si", 0.5, 0.3333, 0.159], ["Si", 0.6667, 0.6667, 0.159], ["Si", 0.8333, 0.0, 0.159], ["Si", 0.6667, 0.1667, 0.159], ["Si", 0.8333, 0.5, 0.159], ["Si", 0.0, 0.8333, 0.159], ["Si", 0.0, 0.3333, 0.159], ["C", 1.0, 0.5, 0.1722], ["C", 0.1667, 0.8333, 0.1722], ["C", 0.0, 0.0, 0.1722], ["C", 0.1667, 0.3333, 0.1722], ["C", 0.3333, 0.6667, 0.1722], ["C", 0.3333, 0.1667, 0.1722], ["C", 0.5, 0.5, 0.1722], ["C", 0.6667, 0.8333, 0.1722], ["C", 0.5, 1.0, 0.1722], ["C", 0.6667, 0.3333, 0.1722], ["C", 0.8333, 0.6667, 0.1722], ["C", 0.8333, 0.1667, 0.1722], ["Si", 1.0, 0.5, 0.212], ["Si", 0.1667, 0.8333, 0.212], ["Si", 0.0, 0.0, 0.212], ["Si", 0.1667, 0.3333, 0.212], ["Si", 0.3333, 0.6667, 0.212], ["Si", 0.3333, 0.1667, 0.212], ["Si", 0.5, 0.5, 0.212], ["Si", 0.6667, 0.8333, 0.212], ["Si", 0.5, 1.0, 0.212], ["Si", 0.6667, 0.3333, 0.212], ["Si", 0.8333, 0.6667, 0.212], ["Si", 0.8333, 0.1667, 0.212], ["C", 0.1667, 0.6667, 0.2253], ["C", 0.3333, 0.0, 0.2253], ["C", 0.1667, 0.1667, 0.2253], ["C", 0.3333, 0.5, 0.2253], ["C", 0.5, 0.8333, 0.2253], ["C", 0.5, 0.3333, 0.2253], ["C", 0.6667, 0.6667, 0.2253], ["C", 0.8333, 0.0, 0.2253], ["C", 0.6667, 0.1667, 0.2253], ["C", 0.8333, 0.5, 0.2253], ["C", 0.0, 0.8333, 0.2253], ["C", 0.0, 0.3333, 0.2253], ["H", 0.1667, 0.6667, 0.2478], ["H", 0.3333, 0.0, 0.2478], ["H", 0.1667, 0.1667, 0.2478], ["H", 0.3333, 0.5, 0.2478], ["H", 0.5, 0.8333, 0.2478], ["H", 0.5, 0.3333, 0.2478], ["H", 0.6667, 0.6667, 0.2478], ["H", 0.8333, 0.0, 0.2478], ["H", 0.6667, 0.1667, 0.2478], ["H", 0.8333, 0.5, 0.2478], ["H", 0.0, 0.8333, 0.2478], ["H", 0.0, 0.3333, 0.2478], ["O", 0.014, 0.0313, 0.7411], ["O", 0.6522, 0.8851, 0.6764], ["B", 0.6312, 0.6963, 0.724], ["O", 0.6198, 0.1283, 0.7894], ["B", 0.5874, 0.9847, 0.8934], ["B", 0.869, 0.425, 0.8946], ["Si", 0.6431, 0.8079, 0.9309], ["O", 0.8365, 0.1959, 0.9639], ["O", 0.8554, 0.7379, 0.7845], ["O", 0.8734, 0.3486, 0.6522], ["B", 0.3072, 0.5011, 0.6788], ["B", 0.2751, 0.6507, 0.6386], ["O", 0.6173, 0.1825, 0.6532], ["B", 0.1303, 0.1745, 0.9531], ["B", 0.8509, 0.4643, 0.7032], ["O", 0.1927, 0.7817, 0.8798], ["B", 0.9881, 0.0316, 0.7132], ["Si", 0.7906, 0.7109, 0.8892], ["O", 0.9143, 0.4187, 0.7227], ["B", 0.5445, 0.3796, 0.9531], ["O", 0.2581, 0.3418, 0.7332], ["B", 0.7476, 0.647, 0.7668], ["B", 0.5642, 0.5793, 0.6788], ["O", 0.3299, 0.9886, 0.7236], ["B", 0.5782, 0.383, 0.7614], ["B", 0.7118, 0.7872, 0.8355], ["O", 0.5546, 0.2795, 0.8136], ["O", 0.3324, 0.0527, 0.9255], ["O", 0.5164, 0.4811, 0.9664], ["B", 0.8969, 0.8704, 0.7965], ["B", 0.1887, 0.1375, 0.6764], ["O", 0.2072, 0.1864, 0.9299], ["O", 0.3473, 0.515, 0.8444], ["O", 0.1972, 0.4593, 0.6975], ["O", 0.6155, 0.6315, 0.6527], ["O", 0.1839, 0.847, 0.9656], ["O", 0.5701, 0.7133, 0.8268], ["B", 0.4533, 0.9805, 0.7228], ["B", 0.3561, 0.6174, 0.9391], ["O", 0.0182, 0.307, 0.9205], ["O", 0.99, 0.47, 0.6109], ["O", 0.2652, 0.0703, 0.6829], ["B", 0.0905, 0.066, 0.7656], ["O", 0.8486, 0.2067, 0.6114], ["B", 0.7396, 0.2961, 0.6648], ["O", 0.3138, 0.5701, 0.6543], ["O", 0.6376, 0.9379, 0.9153], ["O", 0.4559, 0.3933, 0.7613], ["O", 0.0479, 0.8135, 0.6488], ["O", 0.8432, 0.7016, 0.6116], ["O", 0.6832, 0.1198, 0.8847], ["O", 0.6776, 0.8406, 0.9645], ["O", 0.71, 0.5039, 0.7664], ["O", 0.6326, 0.7765, 0.6125], ["O", 0.536, 0.3332, 0.8619], ["B", 0.1457, 0.7862, 0.6361], ["B", 0.3243, 0.4555, 0.8708], ["B", 0.0495, 0.517, 0.7326], ["O", 0.6887, 0.5349, 0.8906], ["Si", 0.9339, 0.8452, 0.6322], ["O", 0.3148, 0.1824, 0.6111], ["B", 0.6182, 0.1946, 0.8137], ["O", 0.9086, 0.6097, 0.6982], ["B", 0.3143, 0.3003, 0.7545], ["O", 0.0284, 0.0412, 0.9652], ["O", 0.1565, 0.3004, 0.9675], ["O", 0.3157, 0.8084, 0.9229], ["O", 0.4767, 0.9173, 0.7], ["O", 0.6852, 0.704, 0.75], ["O", 0.5487, 0.7618, 0.72], ["B", 0.7884, 0.9038, 0.6782], ["O", 0.4697, 0.9833, 0.9655], ["O", 0.5497, 0.0311, 0.7444], ["B", 0.4814, 0.569, 0.832], ["O", 0.5121, 0.5153, 0.6103], ["O", 0.2148, 0.2221, 0.653], ["O", 0.5717, 0.2573, 0.7533], ["O", 0.0075, 0.9849, 0.6109], ["O", 0.517, 0.0389, 0.6118], ["B", 0.0358, 0.7094, 0.711], ["O", 0.6772, 0.171, 0.8368], ["B", 0.1522, 0.4051, 0.9098], ["O", 0.9589, 0.7545, 0.8862], ["B", 0.7186, 0.2172, 0.8637], ["O", 0.3382, 0.168, 0.9687], ["O", 0.1314, 0.4645, 0.7443], ["O", 0.4517, 0.9073, 0.8813], ["B", 0.2374, 0.2366, 0.6249], ["O", 0.9918, 0.4753, 0.9644], ["O", 0.7325, 0.3614, 0.6887], ["B", 0.5384, 0.3611, 0.8338], ["O", 0.7672, 0.7801, 0.9178], ["O", 0.3179, 0.6673, 0.6111], ["O", 0.4397, 0.4638, 0.8852], ["O", 0.083, 0.1265, 0.6939], ["O", 0.233, 0.1731, 0.7685], ["O", 0.2033, 0.715, 0.6502], ["B", 0.5625, 0.8566, 0.6992], ["O", 0.4224, 0.4833, 0.6849], ["B", 0.3192, 0.8319, 0.8941], ["B", 0.2305, 0.968, 0.7037], ["Si", 0.3268, 0.9286, 0.945], ["O", 0.6473, 0.3533, 0.9661], ["O", 0.0919, 0.8525, 0.7047], ["O", 0.1046, 0.6632, 0.7292], ["Si", 0.9168, 0.3355, 0.9423], ["O", 0.8155, 0.3618, 0.9205], ["O", 0.9962, 0.556, 0.8941], ["O", 0.8217, 0.881, 0.8186], ["O", 0.8566, 0.8906, 0.6553], ["B", 0.198, 0.4207, 0.7254], ["O", 0.3471, 0.6627, 0.966], ["O", 0.1845, 0.834, 0.6093], ["O", 0.1816, 0.3121, 0.6106], ["O", 0.4738, 0.3107, 0.9296], ["O", 0.8127, 0.3607, 0.8693], ["O", 0.6564, 0.6301, 0.7015], ["B", 0.5792, 0.1414, 0.7628], ["O", 0.533, 0.4796, 0.8243], ["O", 0.1905, 0.3944, 0.883], ["O", 0.023, 0.9921, 0.7893], ["O", 0.2334, 0.5191, 0.9268], ["O", 0.6458, 0.3018, 0.6106], ["O", 0.8503, 0.9386, 0.7045], ["B", 0.5913, 0.1712, 0.6251], ["B", 0.0485, 0.6967, 0.8868], ["B", 0.9043, 0.3398, 0.6247], ["O", 0.7414, 0.7708, 0.8629], ["B", 0.5519, 0.441, 0.8806], ["O", 0.4869, 0.6655, 0.9269], ["B", 0.337, 0.1801, 0.9362], ["B", 0.5846, 0.6418, 0.6254]]}, "definitions": "The barrier for holes is the channel's valence edge less the insulator's, and that for electrons is the insulator's conduction edge less the channel's. By our own rule, the glass's valence edge passes over one filled level for every 20 anions, which in oxides usually puts it 0.2 to 0.7 eV under the highest, and with nitrogen can put it further. Its conduction edge passes over up to as many empty levels that are spread over fewer than ten atoms.", "run_times": ["r²SCAN and HSE06 on the channel's crystal (8 atoms): 8 s on 16 vCPUs (Intel Xeon).", "melt, quench and vibrations of the glass with PET-MAD, 6 runs (130 atoms): 2,673 to 3,858 s each on 4 vCPUs (AMD EPYC).", "r²SCAN relaxation of the glass in the DFT code, 6 runs (130 atoms): 301 to 851 s each on 16 vCPUs (AMD EPYC).", "levels of the glass in the DFT code, once with HSE06 and twice with dielectric-dependent PBE0, 6 runs (130 atoms): 257 to 444 s each on 16 vCPUs (AMD EPYC).", "melt and quench of the insulator on the channel with PET-MAD, 10 runs (300 atoms): 633 to 1,899 s each on 16 vCPUs (AMD EPYC, Intel Xeon).", "r²SCAN relaxation of the stack in the DFT code, 10 runs (396 atoms): 309 to 630 s each on 16 vCPUs (Intel Xeon)."]}